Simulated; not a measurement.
{"formula": "Ni2Pd3Pt3", "space_group": "Immm", "property": "magnetic ground state among collinear orders", "method": {"name": "r²SCAN", "program": "dft", "known_error": "On metals of V to Ni other than oxides and halides in our tests, it told rightly whether a magnet has a net moment or is an antiferromagnet in 82 of 96, made strong magnets' net moments 14% too large on average, and gave moments to 13 of 22 that have no magnetic order. Its competing phases and elements may have used any of our builds. Put on one zero, their energies agreed within 0.13 meV per atom in nine of ten, but about one magnetic run in fifty ended in another state."}, "notes": ["The moments are spins alone, and a site's is that within a sphere whose radius is about 0.4 of its atom's shortest bond.", "A label such as Pd1 counts that element's sites, in the structure's order.", "The values with spin–orbit coupling rest on a further run, with no atom moved and the spins started along c. All the others leave it out.", "Moments that are too large can reverse the polarisation's sign, as they do in iron.", "In our tests r²SCAN made most magnetic metals' net moments too large, a few by over half. A weak moment can be several times too large, and even a large one may not be real."], "caution": "Some of these results are doubtful; see the notes after them.", "structure": {"cell": {"a": 3.876, "b": 3.887, "c": 14.938}, "sites": [["Ni", "4i", 0, 0, 0.2501], ["Pd", "2a", 0, 0, 0], ["Pd", "4j", 0.5, 0, 0.1353], ["Pt", "2c", 0.5, 0.5, 0], ["Pt", "4j", 0.5, 0, 0.3636]], "relaxed_in": "r²SCAN", "starting_structure": "a calculated one from the Alexandria database"}, "values": {"magnetic_order": "ferromagnetic", "kind_of_order_is_decided_in_this_method": true, "net_moment_μB_per_formula_unit": 3.93, "magnetisation_T": 0.41, "site_moments_μB": {"Ni": 1.1, "Pd1": 0.18, "Pd2": 0.35, "Pt1": 0.26, "Pt2": 0.41}, "spin_polarisation_at_fermi_level_percent": -45, "with_spin_orbit": {"sizes_of_spin_moments_μB": {"Ni": 1.07, "Pd": {"from": 0.18, "to": 0.33}, "Pt": {"from": 0.24, "to": 0.39}}, "net_spin_moment_μB_per_formula_unit": 3.81}, "without_it_on_the_same_k_points": {"sizes_of_spin_moments_μB": {"Ni": 1.11, "Pd": {"from": 0.21, "to": 0.37}, "Pt": {"from": 0.29, "to": 0.43}}, "net_spin_moment_μB_per_formula_unit": 4.1}, "list_of_orders": [{"order": "parallel spins", "energy_meV_per_magnetic_atom": 0}, {"order": "spins opposed in none of the Ni–Pt2 pairs at 2.58 Å, none of the Ni–Ni pairs at 2.75 Å, all of the Pt2–Pt2 pairs at 4.06 Å and all of the Ni–Ni pairs at 7.44 Å", "energy_meV_per_magnetic_atom": 6.9}, {"order": "spins opposed in all of the Ni–Ni pairs at 2.75 Å and none at 7.44 Å (no moment on Pt)", "energy_meV_per_magnetic_atom": 60}]}, "ground_state": {"method": "r²SCAN", "program": "dft", "energy_above_hull_meV_per_atom": 22}, "notes_on_the_results": {"notes": ["By their coarse meshes of k-points, the list's energies can be several meV off.", "The polarisation is averaged over about 0.1 eV, and is negative since it favours the minority spin.", "This is the lowest state found from 24 collinear starts. The list's distances and energies, per Ni, are from rougher runs with fewer k-points, on the structure relaxed from parallel spins. With the two compared states relaxed and with the full k-points, the best other state lies 16.0 meV per Ni higher. The list leaves out further states, from +85 up."]}}